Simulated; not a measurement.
{"material": "amorphous Hf₅₂Al₄₈ oxynitride with 50% N", "nominal_atomic_percent": {"Al": 19.93, "Hf": 21.59, "N": 29.24, "O": 29.24}, "how_its_cells_were_made": "The learned potential PET-MAD-S 1.6 cooled 6 melts of about 100 atoms (starting temperature 4000 to 4400 K) at 89 to 97 K/ps, with its pressure corrected to DFT's, to 45% of their starting temperature, and then to 300 K in a few ps. VASP, in r²SCAN+rVV10 without spin, then relaxed each glass's atoms and volume at 0 K. Springs kept the hot anions from pairing. So fast a quench leaves more disorder than a real glass has, and the composition may really crystallise or unmix.", "cell": "Number 2 of 6. One cell's values scatter about the glass's.", "atoms_in_the_cell": {"Al": 20, "Hf": 21, "N": 28, "O": 30}, "structure": {"method": "A learned potential's quench, last relaxed in r²SCAN+rVV10 by our DFT code.", "cubic_cell_side_angstrom": 10.548, "positions_angstrom": {"Al": [[1.66, 8.16, 7.01], [9.66, 9.47, 8.35], [5.01, 0.4, 7.3], [6.66, 2.16, 5.02], [1.22, 5.25, 8.01], [9.81, 8.56, 3.52], [4.12, 7.62, 3.39], [8.54, 4.51, 4.21], [0.59, 2.78, 1.93], [2.21, 0.72, 7.18], [2.83, 0.21, 1.88], [8.3, 8.74, 0.58], [0.41, 7.19, 9.89], [7.93, 1.57, 7.95], [2.24, 2.56, 4.34], [1.83, 8.05, 1.98], [5.43, 7.41, 0.6], [4.23, 4.84, 9.26], [7.19, 7.42, 8.38], [4.55, 4.75, 4.24]], "Hf": [[4.99, 2.17, 2.2], [6.56, 9.87, 3.13], [9.23, 4.28, 9.02], [9.76, 5.83, 1.61], [7.0, 7.05, 3.9], [1.6, 6.13, 4.39], [7.6, 9.61, 6.21], [2.27, 9.86, 4.62], [6.64, 4.7, 7.02], [5.78, 9.84, 9.84], [3.63, 3.51, 6.63], [7.9, 1.46, 0.36], [0.27, 0.58, 10.53], [4.71, 8.06, 6.43], [9.26, 6.53, 6.42], [6.57, 4.74, 1.22], [9.6, 1.09, 3.52], [2.59, 9.06, 9.58], [3.26, 1.74, 9.84], [10.39, 3.18, 5.66], [2.69, 5.48, 0.98]], "N": [[6.52, 2.81, 0.98], [4.24, 0.81, 0.82], [0.35, 10.05, 3.76], [2.02, 7.24, 0.29], [0.54, 2.53, 3.74], [2.82, 4.33, 4.76], [1.65, 0.69, 9.01], [9.65, 1.66, 1.53], [0.36, 7.2, 2.9], [5.99, 1.21, 3.58], [1.92, 2.18, 6.11], [5.46, 3.61, 5.49], [0.34, 5.41, 9.58], [8.19, 5.76, 8.04], [5.98, 9.31, 7.64], [8.48, 2.71, 4.7], [8.59, 8.27, 7.43], [3.12, 9.16, 2.85], [0.69, 8.51, 8.68], [4.86, 5.71, 0.2], [6.89, 7.99, 10.12], [10.21, 5.05, 4.9], [2.94, 6.34, 2.76], [5.74, 7.71, 2.39], [8.0, 5.46, 2.73], [2.67, 7.82, 5.24], [9.18, 10.05, 10.11], [6.12, 8.78, 4.9]], "O": [[9.56, 7.42, 0.41], [5.07, 6.42, 4.62], [8.14, 10.43, 4.32], [1.77, 1.84, 1.0], [2.96, 5.01, 7.9], [9.0, 0.32, 7.31], [1.54, 9.77, 0.9], [0.17, 3.93, 7.5], [9.12, 2.19, 9.41], [5.26, 3.96, 8.22], [4.32, 8.63, 0.06], [6.73, 1.06, 9.18], [7.61, 5.58, 5.36], [1.29, 9.85, 6.5], [3.9, 1.85, 7.75], [8.33, 8.61, 2.45], [5.79, 6.62, 7.41], [5.0, 4.2, 2.64], [8.01, 3.25, 7.42], [3.07, 1.34, 3.35], [3.2, 3.74, 10.24], [6.98, 10.28, 1.06], [6.58, 1.09, 6.51], [0.82, 4.51, 1.69], [3.76, 10.36, 6.15], [0.82, 6.54, 6.75], [4.08, 10.44, 8.9], [3.22, 8.05, 7.91], [8.4, 4.79, 0.25], [8.81, 7.85, 4.86]]}}, "density": {"method": "The volume that VASP's r²SCAN+rVV10 gave after the learned potential's quench.", "known_error": "It was 4% from the measured density (root mean square) in 45 oxide glasses and dense films.", "g_per_cm3": 7.3}, "thermal_conductivity": {"method": "Calculated by the harmonic theory of Allen and Feldman, in r²SCAN+rVV10 without spin, by our plane-wave PAW DFT code. That relaxed the cell's atoms again at its volume, to 0.003 eV/Å, and found its force constants by perturbation theory, at 500 eV and Γ. They were interpolated to 4×4×4 wavevectors, with the long-ranged forces of the Born charges. A mode's diffusivity sums its couplings to the others by the heat flux, and we gave that sum's delta function a Gaussian's standard deviation of 1.4 meV, which is four spacings of the lower half of the modes. The modes have Bose–Einstein statistics, and the structure is frozen at every temperature. Anharmonicity, the long free paths of sound waves, any electrons' heat and a film's interfaces are left out.", "known_error": "It usually reads low, and it failed its check on films. For about 55 bulk oxide glasses at room temperature, it gave a median 0.8 of the measured value, and 0.65 to 1.1 for eight in ten. About a quarter of those were measured as diffusivities, which we multiplied by our own heat capacities. For 19 oxide and nitride films the median was 0.8 too, but that range was 0.5 to 1.6, and it predicted the changes between one laboratory's films no better than assuming none. In–Zn and In–Ga–Zn oxides read 0.45 to 0.75, and no oxide of Hf or Zr could be checked. Other temperatures are nearly unchecked, and the cold values can be much lower still, as Si₃N₄'s was at 100 K.", "at_300_k_w_per_m_k": 0.814, "along_x_y_and_z_at_300_k_w_per_m_k": [0.808, 0.846, 0.789], "by_temperature_w_per_m_k": {"100 K": 0.351, "150 K": 0.509, "200 K": 0.639, "250 K": 0.739, "300 K": 0.814, "400 K": 0.912, "500 K": 0.969, "600 K": 1.0}}, "dielectric_response": {"method": "Perturbation theory in r²SCAN+rVV10 by our DFT code, on a shifted 2×2×2 mesh, with the ions' part from the harmonic modes at Γ. One soft mode can dominate that part in a cell.", "known_error": "These weren't themselves checked against measurements. In 356 oxide cells both constants were a median 2% above those of a method in VASP, whose static constant erred by about 25% against measured oxides. That one was 1.6 to 1.8 times too high for five of nine films with much La or Zr, and only 0.4 to 0.6 of the four highest measured constants, those of Nb₂O₅, SrTa₂O₆, LaLuO₃ and a bismuth borate.", "electronic_dielectric_constant": 4.91, "static_dielectric_constant": 19.9, "mean_born_charges_e": {"Al": 2.79, "Hf": 4.68, "N": -2.89, "O": -2.43}}, "run_times": ["r²SCAN+rVV10 relaxation, perturbation theory with a field and Allen–Feldman sums in our DFT code (99 atoms): 676 s on 16 vCPUs (AMD EPYC)."]}